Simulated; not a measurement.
{"series": "On the (110) face of a rutile dioxide, a metal atom takes 4 HCOO", "what_changes": "the compound", "about": "These values are gathered from the members' own records, and the series may have further members that aren't given here. A pair of members is compared in the methods that have both. The methods disagree on it if two put it in opposite orders, each by more than any stated margin, and it's otherwise too close to tell if one is within that margin. Signs are counted likewise. A percentage is null where the mean size is within the margin. Agreement between methods doesn't show that they're right.", "quantities": [{"quantity": "the energy to take up the last ligand from its acid, in eV", "methods_and_checks": ["A model of a step in thermal atomic layer etching. Materials and reagents are varied systematically, so this pair needn't be a known or workable etch. Each value is the energy of its equation's right side less the left, so a large positive one is a very unfavourable step. What isn't in square brackets is a gas. Each gas is the one written molecule, though some would condense or form dimers, as those of Al and Ga do strongly. Plane-wave PAW DFT, with no zero-point terms. Learned potentials proposed the structures, r²SCAN+rVV10 converged them, and any other method is a single point on those. RPBE has no dispersion term, so can put a state that dispersion binds, as it does a large adsorbed molecule, far too high. This sort missed our check against whether acetylacetone etches oxide powders continuously, a little or not at all, which tests only an order. Over 9 cases, the energy of an atom's whole removal from one flat face in r²SCAN+rVV10 put 7 of 20 like pairs (35%) in the measured order, where the mark was 75% and chance gives 50%. So these energies alone don't tell which oxides an acid etches. No other acid was tested. Split afterwards, 4 of 6 pairs of one valence were right, but only 3 of the other 14. The likely reason is that these energies lack the entropy of the gas that is used up, and so favour a metal that takes more ligands. With two or more ligands on the atom, one search alone can miss a far lower form. "], "members": [{"member": "GeO₂", "note": "[Ge with 3 HCOO, 3 H] + HCOOH → [Ge with 4 HCOO, 4 H]. With 3 HCOO, the Ge atom has moved 2.1 Å from its site, and is already partly removed. With 4 HCOO, the Ge atom has moved 5.8 Å from its site, and is already partly removed. By a learned potential, the surface with 3 HCOO on its Ge atom and 3 H on its O atoms is metastable by about 2.7 eV. Its own record lists a doubt.", "r²SCAN+rVV10": -0.69, "HSE06-D3(BJ)": -0.59, "rev-vdW-DF2": -0.46, "RPBE": -0.2, "ωB97M-V": -0.7}, {"member": "SnO₂", "note": "[Sn with 3 HCOO, 3 H] + HCOOH → [Sn with 4 HCOO, 4 H]. With 3 HCOO, 1 proton lies under the surface, and no way there was calculated. So that state's energy isn't that of binding on top. With 3 HCOO, 1 of the surface's own O has changed site. That state's energy includes this, on which the methods can differ much. With 4 HCOO, the Sn atom has moved 5.4 Å from its site, and is already partly removed. By a learned potential, the surface with 3 HCOO on its Sn atom and 3 H on its O atoms is metastable by about 3.8 eV. Its own record lists a doubt.", "r²SCAN+rVV10": -0.22, "HSE06-D3(BJ)": -0.13, "rev-vdW-DF2": -0.1, "RPBE": -0.1, "ωB97M-V": -0.19}, {"member": "TiO₂", "note": "[Ti with 3 HCOO, 3 H] + HCOOH → [Ti with 4 HCOO, 4 H]. With 3 HCOO, the Ti atom has moved 2.0 Å from its site, and is already partly removed. With 4 HCOO, 1 of the surface's own O has changed site. That state's energy includes this, on which the methods can differ much. With 4 HCOO, the Ti atom has moved 4.9 Å from its site, and is already partly removed. By a learned potential, the surface with 4 HCOO on its Ti atom and 4 H on its O atoms is metastable by about 1.0 eV. Its own record lists a doubt.", "r²SCAN+rVV10": -0.85, "HSE06-D3(BJ)": -0.68, "rev-vdW-DF2": -0.74, "RPBE": -0.09, "ωB97M-V": -0.98}], "agreement": {"margin": 0.03, "all methods but RPBE": {"on_each_member's_sign": {"agree": 3, "disagree": 0}, "on_each_pair's_order": {"agree": 3, "disagree": 0}}, "all methods": {"on_each_member's_sign": {"agree": 3, "disagree": 0}, "on_each_pair's_order": {"agree": 1, "disagree": 1, "too_close_to_tell": 1}}, "HSE06-D3(BJ) against r²SCAN+rVV10": {"on_each_member's_sign": {"agree": 3, "disagree": 0}, "on_each_pair's_order": {"agree": 3, "disagree": 0}, "mean_difference": 0.12, "mean_absolute_difference_as_percent_of_the_mean_size": 20.5, "mean_absolute_difference_in_changes_between_members_as_percent_of_their_mean_size": 12.7}, "rev-vdW-DF2 against r²SCAN+rVV10": {"on_each_member's_sign": {"agree": 3, "disagree": 0}, "on_each_pair's_order": {"agree": 3, "disagree": 0}, "mean_difference": 0.153, "mean_absolute_difference_as_percent_of_the_mean_size": 26.1, "mean_absolute_difference_in_changes_between_members_as_percent_of_their_mean_size": 19.0}, "ωB97M-V against r²SCAN+rVV10": {"on_each_member's_sign": {"agree": 3, "disagree": 0}, "on_each_pair's_order": {"agree": 3, "disagree": 0}, "mean_difference": -0.0367, "mean_absolute_difference_as_percent_of_the_mean_size": 9.7, "mean_absolute_difference_in_changes_between_members_as_percent_of_their_mean_size": 25.4}, "RPBE against r²SCAN+rVV10": {"on_each_member's_sign": {"agree": 3, "disagree": 0}, "on_each_pair's_order": {"agree": 1, "disagree": 1, "too_close_to_tell": 1}, "mean_difference": 0.457, "mean_absolute_difference_as_percent_of_the_mean_size": 77.8, "mean_absolute_difference_in_changes_between_members_as_percent_of_their_mean_size": 101.6}}}, {"quantity": "the energy for the atom to leave with its ligands, in eV", "methods_and_checks": ["A model of a step in thermal atomic layer etching. Materials and reagents are varied systematically, so this pair needn't be a known or workable etch. Each value is the energy of its equation's right side less the left, so a large positive one is a very unfavourable step. What isn't in square brackets is a gas. Each gas is the one written molecule, though some would condense or form dimers, as those of Al and Ga do strongly. Plane-wave PAW DFT, with no zero-point terms. Learned potentials proposed the structures, r²SCAN+rVV10 converged them, and any other method is a single point on those. RPBE has no dispersion term, so can put a state that dispersion binds, as it does a large adsorbed molecule, far too high. This sort missed our check against whether acetylacetone etches oxide powders continuously, a little or not at all, which tests only an order. Over 9 cases, the energy of an atom's whole removal from one flat face in r²SCAN+rVV10 put 7 of 20 like pairs (35%) in the measured order, where the mark was 75% and chance gives 50%. So these energies alone don't tell which oxides an acid etches. No other acid was tested. Split afterwards, 4 of 6 pairs of one valence were right, but only 3 of the other 14. The likely reason is that these energies lack the entropy of the gas that is used up, and so favour a metal that takes more ligands. With two or more ligands on the atom, one search alone can miss a far lower form. "], "members": [{"member": "GeO₂", "note": "[Ge with 4 HCOO, 4 H] → [vacancy, 4 H] + Ge(HCOO)₄. With 4 HCOO, the Ge atom has moved 5.8 Å from its site, and is already partly removed. By a learned potential, the surface with 4 HCOO on its Ge atom and 4 H on its O atoms is metastable by about 2.3 eV. Its own record lists a doubt.", "r²SCAN+rVV10": 2.96, "HSE06-D3(BJ)": 2.84, "rev-vdW-DF2": 2.26, "RPBE": 0.11, "ωB97M-V": 3.09}, {"member": "SnO₂", "note": "[Sn with 4 HCOO, 4 H] → [vacancy, 4 H] + Sn(HCOO)₄. With 4 HCOO, the Sn atom has moved 5.4 Å from its site, and is already partly removed. By a learned potential, the surface with 4 HCOO on its Sn atom and 4 H on its O atoms is metastable by about 3.5 eV. Its own record lists a doubt.", "r²SCAN+rVV10": 3.57, "HSE06-D3(BJ)": 3.56, "rev-vdW-DF2": 2.84, "RPBE": 0.97, "ωB97M-V": 3.8}, {"member": "TiO₂", "note": "[Ti with 4 HCOO, 4 H] → [vacancy, 4 H] + Ti(HCOO)₄. With 4 HCOO, 1 of the surface's own O has changed site. That state's energy includes this, on which the methods can differ much. With 4 HCOO, the Ti atom has moved 4.9 Å from its site, and is already partly removed. By a learned potential, the surface with 4 HCOO on its Ti atom and 4 H on its O atoms is metastable by about 1.0 eV. Its own record lists a doubt.", "r²SCAN+rVV10": 3.47, "HSE06-D3(BJ)": 3.76, "rev-vdW-DF2": 3.06, "RPBE": 0.73, "ωB97M-V": 3.74}], "agreement": {"margin": 0.03, "all methods but RPBE": {"on_each_member's_sign": {"agree": 3, "disagree": 0}, "on_each_pair's_order": {"agree": 2, "disagree": 1}}, "all methods": {"on_each_member's_sign": {"agree": 3, "disagree": 0}, "on_each_pair's_order": {"agree": 2, "disagree": 1}}, "HSE06-D3(BJ) against r²SCAN+rVV10": {"on_each_member's_sign": {"agree": 3, "disagree": 0}, "on_each_pair's_order": {"agree": 2, "disagree": 1}, "mean_difference": 0.0533, "mean_absolute_difference_as_percent_of_the_mean_size": 4.2, "mean_absolute_difference_in_changes_between_members_as_percent_of_their_mean_size": 67.2}, "rev-vdW-DF2 against r²SCAN+rVV10": {"on_each_member's_sign": {"agree": 3, "disagree": 0}, "on_each_pair's_order": {"agree": 2, "disagree": 1}, "mean_difference": -0.613, "mean_absolute_difference_as_percent_of_the_mean_size": 18.4, "mean_absolute_difference_in_changes_between_members_as_percent_of_their_mean_size": 52.5}, "ωB97M-V against r²SCAN+rVV10": {"on_each_member's_sign": {"agree": 3, "disagree": 0}, "on_each_pair's_order": {"agree": 3, "disagree": 0}, "mean_difference": 0.21, "mean_absolute_difference_as_percent_of_the_mean_size": 6.3, "mean_absolute_difference_in_changes_between_members_as_percent_of_their_mean_size": 23.0}, "RPBE against r²SCAN+rVV10": {"on_each_member's_sign": {"agree": 3, "disagree": 0}, "on_each_pair's_order": {"agree": 3, "disagree": 0}, "mean_difference": -2.73, "mean_absolute_difference_as_percent_of_the_mean_size": 81.9, "mean_absolute_difference_in_changes_between_members_as_percent_of_their_mean_size": 41.0}}}, {"quantity": "the energy of the whole removal from this site, in eV", "methods_and_checks": ["A model of a step in thermal atomic layer etching. Materials and reagents are varied systematically, so this pair needn't be a known or workable etch. Each value is the energy of its equation's right side less the left, so a large positive one is a very unfavourable step. What isn't in square brackets is a gas. Each gas is the one written molecule, though some would condense or form dimers, as those of Al and Ga do strongly. Plane-wave PAW DFT, with no zero-point terms. Learned potentials proposed the structures, r²SCAN+rVV10 converged them, and any other method is a single point on those. RPBE has no dispersion term, so can put a state that dispersion binds, as it does a large adsorbed molecule, far too high. This sort missed our check against whether acetylacetone etches oxide powders continuously, a little or not at all, which tests only an order. Over 9 cases, the energy of an atom's whole removal from one flat face in r²SCAN+rVV10 put 7 of 20 like pairs (35%) in the measured order, where the mark was 75% and chance gives 50%. So these energies alone don't tell which oxides an acid etches. No other acid was tested. Split afterwards, 4 of 6 pairs of one valence were right, but only 3 of the other 14. The likely reason is that these energies lack the entropy of the gas that is used up, and so favour a metal that takes more ligands. With two or more ligands on the atom, one search alone can miss a far lower form. "], "members": [{"member": "GeO₂", "note": "[surface] + 4 HCOOH → [vacancy, 4 H] + Ge(HCOO)₄. Its own record lists a doubt.", "r²SCAN+rVV10": -1.5, "HSE06-D3(BJ)": -0.99, "rev-vdW-DF2": -1.14, "RPBE": -0.35, "ωB97M-V": -1.32}, {"member": "SnO₂", "note": "[surface] + 4 HCOOH → [vacancy, 4 H] + Sn(HCOO)₄. Its own record lists a doubt.", "r²SCAN+rVV10": -2.19, "HSE06-D3(BJ)": -1.53, "rev-vdW-DF2": -1.81, "RPBE": -1.21, "ωB97M-V": -1.94}, {"member": "TiO₂", "note": "[surface] + 4 HCOOH → [vacancy, 4 H] + Ti(HCOO)₄. Its own record lists a doubt.", "r²SCAN+rVV10": -1.14, "HSE06-D3(BJ)": -0.37, "rev-vdW-DF2": -0.7, "RPBE": 0.22, "ωB97M-V": -0.91}], "agreement": {"margin": 0.03, "all methods but RPBE": {"on_each_member's_sign": {"agree": 3, "disagree": 0}, "on_each_pair's_order": {"agree": 3, "disagree": 0}}, "all methods": {"on_each_member's_sign": {"agree": 2, "disagree": 1}, "on_each_pair's_order": {"agree": 3, "disagree": 0}}, "HSE06-D3(BJ) against r²SCAN+rVV10": {"on_each_member's_sign": {"agree": 3, "disagree": 0}, "on_each_pair's_order": {"agree": 3, "disagree": 0}, "mean_difference": 0.647, "mean_absolute_difference_as_percent_of_the_mean_size": 40.2, "mean_absolute_difference_in_changes_between_members_as_percent_of_their_mean_size": 24.8}, "rev-vdW-DF2 against r²SCAN+rVV10": {"on_each_member's_sign": {"agree": 3, "disagree": 0}, "on_each_pair's_order": {"agree": 3, "disagree": 0}, "mean_difference": 0.393, "mean_absolute_difference_as_percent_of_the_mean_size": 24.4, "mean_absolute_difference_in_changes_between_members_as_percent_of_their_mean_size": 7.6}, "ωB97M-V against r²SCAN+rVV10": {"on_each_member's_sign": {"agree": 3, "disagree": 0}, "on_each_pair's_order": {"agree": 3, "disagree": 0}, "mean_difference": 0.22, "mean_absolute_difference_as_percent_of_the_mean_size": 13.7, "mean_absolute_difference_in_changes_between_members_as_percent_of_their_mean_size": 6.7}, "RPBE against r²SCAN+rVV10": {"on_each_member's_sign": {"agree": 2, "disagree": 1}, "on_each_pair's_order": {"agree": 3, "disagree": 0}, "mean_difference": 1.16, "mean_absolute_difference_as_percent_of_the_mean_size": 72.3, "mean_absolute_difference_in_changes_between_members_as_percent_of_their_mean_size": 36.2}}}, {"quantity": "the energy of the whole removal from the bulk crystal, in eV", "methods_and_checks": ["A model of a step in thermal atomic layer etching. Materials and reagents are varied systematically, so this pair needn't be a known or workable etch. Each value is the energy of its equation's right side less the left, so a large positive one is a very unfavourable step. What isn't in square brackets is a gas. Each gas is the one written molecule, though some would condense or form dimers, as those of Al and Ga do strongly. Plane-wave PAW DFT, with no zero-point terms. Learned potentials proposed the structures, r²SCAN+rVV10 converged them, and any other method is a single point on those. RPBE has no dispersion term, so can put a state that dispersion binds, as it does a large adsorbed molecule, far too high. This sort missed our check against whether acetylacetone etches oxide powders continuously, a little or not at all, which tests only an order. Over 9 cases, the energy of an atom's whole removal from one flat face in r²SCAN+rVV10 put 7 of 20 like pairs (35%) in the measured order, where the mark was 75% and chance gives 50%. So these energies alone don't tell which oxides an acid etches. No other acid was tested. Split afterwards, 4 of 6 pairs of one valence were right, but only 3 of the other 14. The likely reason is that these energies lack the entropy of the gas that is used up, and so favour a metal that takes more ligands. With two or more ligands on the atom, one search alone can miss a far lower form. "], "members": [{"member": "GeO₂", "note": "[Ge's share of the crystal] + 4 HCOOH → Ge(HCOO)₄ + 2 H₂O. Its own record lists a doubt.", "r²SCAN+rVV10": 0.95, "HSE06-D3(BJ)": 1.19, "rev-vdW-DF2": 0.83, "RPBE": 0.47, "ωB97M-V": 1.09}, {"member": "SnO₂", "note": "[Sn's share of the crystal] + 4 HCOOH → Sn(HCOO)₄ + 2 H₂O. Its own record lists a doubt.", "r²SCAN+rVV10": 0.32, "HSE06-D3(BJ)": 0.74, "rev-vdW-DF2": 0.22, "RPBE": -0.04, "ωB97M-V": 0.58}, {"member": "TiO₂", "note": "[Ti's share of the crystal] + 4 HCOOH → Ti(HCOO)₄ + 2 H₂O. Its own record lists a doubt.", "r²SCAN+rVV10": 0.74, "HSE06-D3(BJ)": 1.34, "rev-vdW-DF2": 0.8, "RPBE": 0.65, "ωB97M-V": 0.99}], "agreement": {"margin": 0.03, "all methods but RPBE": {"on_each_member's_sign": {"agree": 3, "disagree": 0}, "on_each_pair's_order": {"agree": 2, "disagree": 1}}, "all methods": {"on_each_member's_sign": {"agree": 2, "disagree": 1}, "on_each_pair's_order": {"agree": 2, "disagree": 1}}, "HSE06-D3(BJ) against r²SCAN+rVV10": {"on_each_member's_sign": {"agree": 3, "disagree": 0}, "on_each_pair's_order": {"agree": 2, "disagree": 1}, "mean_difference": 0.42, "mean_absolute_difference_as_percent_of_the_mean_size": 62.7, "mean_absolute_difference_in_changes_between_members_as_percent_of_their_mean_size": 57.1}, "rev-vdW-DF2 against r²SCAN+rVV10": {"on_each_member's_sign": {"agree": 3, "disagree": 0}, "on_each_pair's_order": {"agree": 2, "disagree": 0, "too_close_to_tell": 1}, "mean_difference": -0.0533, "mean_absolute_difference_as_percent_of_the_mean_size": 13.9, "mean_absolute_difference_in_changes_between_members_as_percent_of_their_mean_size": 28.6}, "ωB97M-V against r²SCAN+rVV10": {"on_each_member's_sign": {"agree": 3, "disagree": 0}, "on_each_pair's_order": {"agree": 3, "disagree": 0}, "mean_difference": 0.217, "mean_absolute_difference_as_percent_of_the_mean_size": 32.3, "mean_absolute_difference_in_changes_between_members_as_percent_of_their_mean_size": 19.0}, "RPBE against r²SCAN+rVV10": {"on_each_member's_sign": {"agree": 2, "disagree": 1}, "on_each_pair's_order": {"agree": 2, "disagree": 1}, "mean_difference": -0.31, "mean_absolute_difference_as_percent_of_the_mean_size": 46.3, "mean_absolute_difference_in_changes_between_members_as_percent_of_their_mean_size": 61.9}}}]}